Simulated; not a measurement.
{"formula": "Cr(PO4)F", "space_group": "P-1", "property": "electric field gradients and quadrupole couplings", "method": {"name": "r²SCAN+U (U = 1 eV on Cr)", "program": "dft", "known_error": "In our tests on 74 crystals, none a known magnet or with a U, 83 quadrupole couplings lay typically 10% from the measured ones, but small ones can be far off, and in four salts with nearly degenerate d orbitals Fe's Mössbauer splittings were mostly 1.6 to 3 times too large."}, "notes": ["The gradients are for atoms at rest. Vzz is the tensor's principal value of largest size. A coupling is the size of eQVzz/h, for the isotope's tabulated quadrupole moment Q (Stone, IAEA, INDC(NDS)-0833, 2021). A site's number counts its element's sites in the structure's order.", "The gradients are those of the magnetic state, whose order, uneven filling of the orbitals or slight distortion can give a site a gradient or an asymmetry that the structure's symmetry forbids. Where it makes a site's atoms differ, the largest is given. An NQR line leaves out the hyperfine field of that order, which would split it.", "The remaining notes are on the crystal's structure and ground state.", "r²SCAN+U can choose the wrong magnetic order, or give one to a crystal that really has none."], "caution": "Some of these results are doubtful; see the notes after them.", "structure": {"cell": {"a": 5.057, "b": 5.091, "c": 7.16, "alpha": 107.14, "beta": 109.05, "gamma": 96.7}, "sites": [["Cr", "1a", 0, 0, 0], ["Cr", "1b", 0, 0, 0.5], ["P", "2i", 0.3268, 0.6465, 0.2621], ["O", "2i", 0.1266, 0.6833, 0.3853], ["O", "2i", 0.2592, 0.7961, 0.0993], ["O", "2i", 0.2949, 0.334, 0.1456], ["O", "2i", 0.3627, 0.2293, 0.5789], ["F", "2i", 0.1136, 0.9404, 0.7633]], "relaxed_in": "r²SCAN+U (U = 1 eV on Cr)", "starting_structure": "a calculated one from the Materials Project"}, "values": {"sites": {"Cr1": {"Vzz_1e21_V_per_m2": -3.27, "asymmetry": 0.99, "isotope": "53Cr", "quadrupole_coupling_size_MHz": 11.9, "highest_NQR_line_MHz": 6.83}, "Cr2": {"Vzz_1e21_V_per_m2": -4.09, "asymmetry": 0.85, "isotope": "53Cr", "quadrupole_coupling_size_MHz": 14.8, "highest_NQR_line_MHz": 8.27}, "P": {"Vzz_1e21_V_per_m2": -1.02, "asymmetry": 0.82}, "O1": {"Vzz_1e21_V_per_m2": 9.02, "asymmetry": 0.25, "Vzz_axis": "at 16° to its shortest bond (to P)", "isotope": "17O", "quadrupole_coupling_size_MHz": 5.58, "highest_NQR_line_MHz": 1.65}, "O2": {"Vzz_1e21_V_per_m2": 9.09, "asymmetry": 0.3, "Vzz_axis": "at 15° to its shortest bond (to P)", "isotope": "17O", "quadrupole_coupling_size_MHz": 5.63, "highest_NQR_line_MHz": 1.66}, "O3": {"Vzz_1e21_V_per_m2": 9.88, "asymmetry": 0.3, "Vzz_axis": "at 14° to its shortest bond (to P)", "isotope": "17O", "quadrupole_coupling_size_MHz": 6.12, "highest_NQR_line_MHz": 1.8}, "O4": {"Vzz_1e21_V_per_m2": 9.99, "asymmetry": 0.1, "Vzz_axis": "towards a neighbouring P", "isotope": "17O", "quadrupole_coupling_size_MHz": 6.18, "highest_NQR_line_MHz": 1.85}, "F": {"Vzz_1e21_V_per_m2": 14.3, "asymmetry": 0.38}}}, "ground_state": {"method": "r²SCAN+U", "program": "dft", "energy_above_hull_meV_per_atom": 45, "magnetic_order": "ferromagnetic"}, "notes_on_the_results": {"notes": ["By Löwdin's projections, O2's p orbital along the axis of Vzz holds 1.53 electrons, and the two across it 1.73 each on average; O3's p orbital along the axis of Vzz holds 1.52 electrons, and the two across it 1.74 each on average; O4's p orbital along the axis of Vzz holds 1.53 electrons, and the two across it 1.75 each on average. These counts move charge from anions to cations, so they compare only between sites with like neighbours, and to about 0.03 electron. In our tests such counts followed large changes of a gradient, but not always those of about 10%.", "Where the asymmetry is near 1, Vzz's sign and axis say little.", "The remaining notes are on the crystal's structure and ground state.", "The gap depends on the magnetic order: on the k-points of the final runs in r²SCAN+U, an order with opposed spins at +4.5 meV per Cr has a gap about 0.5 eV wider than the given order's.", "The electrons with a U may settle in several states, and this is the lowest that a search found in this cell.", "In our tests on oxides of tetravalent or pentavalent Cr, so narrow a gap in r²SCAN with a U was typically a quarter of HSE06's. So it may be several times too narrow, though the only one that we could set against measurement was too wide."]}, "run_times": {"this_property": ["r²SCAN+U single point with electric field gradients (14 atoms, 360 k-points, spin-polarised): 40 s on 16 vCPUs (AMD EPYC).", "r²SCAN+U single point (14 atoms, 360 k-points, spin-polarised): 57 s on 16 vCPUs (AMD EPYC).", "Together these used 26 vCPU-minutes."]}}